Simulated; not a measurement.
{"formula": "Ni2NbSn", "space_group": "P6_3/mmc", "property": "relaxed structure and formation energy", "method": {"name": "r²SCAN", "program": "dft", "known_error": "On alloys and other crystals with few anions or none in our tests, it missed measured formation enthalpies by 0.05 eV per atom and volumes by 1.5% on average. Its competing phases and elements may have used any of our builds. Put on one zero, their energies agreed within 0.13 meV per atom in nine of ten, but about one magnetic run in fifty ended in another state."}, "notes": ["A learned potential took the relaxation's first steps, and DFT finished it. No distortion of lower symmetry was looked for, except any that an order of spins or orbitals brings, so the crystal may be unstable against one.", "The values with spin–orbit coupling rest on a further run, with no atom moved. All the others leave it out.", "The hull is built from a list of measured and predicted phases of these elements, in the same method. Most of those were relaxed by a learned potential and then loosely by DFT, which in a few left the potential's cell as it was.", "In our tests the cohesive energies of 22 transition metals missed by 0.4 eV per atom on average, and a compound carries its elements' errors in proportion.", "The states at the Fermi level are averaged over about 0.1 eV.", "r²SCAN puts grey tin, the reference for Sn, about 0.1 eV per atom too far below white tin, the metal (against the real difference in Mehl et al., arXiv:2010.07168). So a metal's formation energy can be about 0.1 eV too high for each Sn atom, as our fit to measured intermetallics also finds, with a wide scatter. That changes its energy above the hull only where elemental Sn is a competing phase."], "caution": "Some of these results are doubtful; see the notes after them.", "values": {"formation_energy_eV_per_atom": -0.244, "energy_above_hull_meV_per_atom": 41, "cohesive_energy_eV_per_atom": 4.99, "band_gap_eV": 0.0, "states_at_fermi_level_per_eV_per_atom": 0.69, "unenhanced_sommerfeld_coefficient_mJ_per_K2_per_mol_of_atoms": 1.62, "density_g_per_cm3": 9.2, "volume_Å3_per_atom": 14.84, "magnetic_order": "none", "formation_energy_with_spin_orbit_eV_per_atom": -0.244, "band_gap_with_spin_orbit_eV": 0.0, "states_at_fermi_level_with_spin_orbit_per_eV_per_atom": 0.69, "dimensions_of_bonding": 3, "is_polar": false, "nearest_neighbours_Å": {"Ni–Ni": 2.44, "Ni–Sn": 2.53, "Ni–Nb": 2.69}, "neighbours": {"Ni": "4 Ni (1 at 2.44 and 3 at 2.83 Å), 3 Sn at 2.53 Å and 4 Nb (1 at 2.69 and 3 at 2.71 Å)", "Nb": "8 Ni (2 at 2.69 and 6 at 2.71 Å) and 6 Sn at 3.11 Å", "Sn": "6 Ni at 2.53 Å and 6 Nb at 3.11 Å"}, "shortest_distances_of_other_pairs_Å": {"Sn–Sn": 3.91}, "lowest_mixture_of_other_formulas": [{"formula": "Nb4Ni5Sn5", "space_group": "I-4", "share_of_atoms": 0.592, "formation_energy_eV_per_atom": -0.295, "structure_is_from": "OQMD"}, {"formula": "NbNi3", "space_group": "Pmmn", "share_of_atoms": 0.323, "formation_energy_eV_per_atom": -0.281, "structure_is_from": "the Materials Project"}, {"formula": "Ni6Sn5", "space_group": "C2/c", "share_of_atoms": 0.085, "formation_energy_eV_per_atom": -0.226, "structure_is_from": "our own calculations"}], "energy_above_that_mixture_meV_per_atom": 41}, "measured": ["Measured on NbNi2Sn (Fm-3m): Sommerfeld coefficient 1.29 mJ/(K² mol of atoms).", "Measured on NbNi2Sn (Heusler, Fm-3m): Sommerfeld coefficient 1 mJ/(K²·mol of atoms).", "Measured on NbNi2Sn (Fm-3m): Sommerfeld coefficient 1 mJ/(K² mol of atoms).", "Measured on NbNi2Sn (Heusler, Fm-3m): band gap 0 eV (a metal, no gap).", "Measured on NbNi2Sn (Fm-3m): band gap 0 eV (a metal, no gap).", "Measured on NbNi2Sn (AlCu2Mn type, Fm-3m): density 9.34 g/cm³ (powder, X-ray density).", "Measured on NbNi2Sn (Fm-3m): volume 14.74 Å³/atom (diffraction).", "Measured on NbNi2Sn (Fm-3m): volume 14.58 Å³/atom (diffraction)."], "structure": {"cell": {"a": 4.188, "c": 7.814}, "sites": [["Ni", "4f", "1/3", "2/3", 0.5941], ["Nb", "2c", "1/3", "2/3", 0.25], ["Sn", "2a", 0, 0, 0]], "relaxed_in": "r²SCAN", "before_relaxation": {"source": "a calculated one from the Alexandria database", "space_group": "P6_3/mmc", "cell": {"a": 4.236, "c": 7.858}, "sites": [["Ni", "4f", "1/3", "2/3", 0.5936], ["Nb", "2c", "1/3", "2/3", 0.25], ["Sn", "2a", 0, 0, 0]]}}, "notes_on_the_results": {"notes": ["The formation energy is relative to ferromagnetic fcc Ni, bcc Nb and grey Sn.", "Learned potentials relaxed some other structures of this formula and put them higher, and DFT didn't calculate them, so one may still be lower. The nearest is in space group Fm-3m, and is estimated to lie about 45 meV per atom higher.", "The relaxed crystal is itself among the listed phases, one from Alexandria.", "No lower state came from starting with parallel or opposed spins."]}, "run_times": {"relaxation_and_ground_state": ["The learned potential PET-OMat, first guess at the structure, which DFT may not use (8 atoms): 7 s on 4 vCPUs (Intel Xeon).", "r²SCAN single point, 10 runs (8 atoms): from 7 s (405 k-points, light settings) to 16 s (405 k-points, spin-polarised, light settings) on 4 vCPUs (AMD EPYC), summing to 1.9 min.", "r²SCAN single point, 2 runs (16 atoms, 250 k-points, spin-polarised, light settings): 17 to 21 s each on 16 vCPUs (AMD EPYC).", "r²SCAN relaxation (8 atoms, 405 k-points, 5 steps): 14 s on 4 vCPUs (AMD EPYC).", "r²SCAN single point with band energies (8 atoms, 500 k-points, bands at 168 k-points): 16 s on 4 vCPUs (AMD EPYC).", "r²SCAN single point with density of states (8 atoms, 196 k-points, 1,568-point k-mesh for the density of states): 14 s on 4 vCPUs (AMD EPYC).", "r²SCAN+SOC single point with density of states (8 atoms, 196 k-points, 1,568-point k-mesh for the density of states): 15 s on 16 vCPUs (AMD EPYC).", "Together these used 25 vCPU-minutes."]}}